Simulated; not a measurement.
{"formula": "SrCd2P2", "space_group": "P-3m1", "property": "refractive index and optical absorption", "method": {"name": "r²SCAN by independent particles, moved to HSE06's gap, without excitons, local fields, phonons or spin–orbit coupling", "program": "dft", "known_error": "In our tests on 54 crystals with direct gaps over 1.2 eV, it missed the refractive index measured below the gap by 3% on average, while Abbe numbers were about a quarter too high, and absorption near the edge was often only half the measured."}, "notes": ["The onsets share the error of HSE06's gap. In our tests on 150 semiconductors to which it gave 1 to 4 eV, HSE06 missed the measured gap by 0.3 eV on average, and was up to about 1 eV too narrow in ionic ones.", "The remaining notes are on the crystal's structure and ground state.", "The gap in r²SCAN is typically 20 to 30% too narrow, by our tests."], "caution": "Some of these results are doubtful; see the notes after them.", "structure": {"cell": {"a": 4.355, "c": 7.301}, "sites": [["Sr", "1a", 0, 0, 0], ["Cd", "2d", "1/3", "2/3", 0.3652], ["P", "2d", "1/3", "2/3", 0.7457]], "relaxed_in": "r²SCAN", "starting_structure": "a calculated one from the Materials Project"}, "values": {"refractive_index_at_long_wavelengths": 3.07, "electronic_permittivity": 9.43, "refractive_index_at_589_nm": 3.59, "refractive_index_at_589_nm_by_polarisation": {"across c": 3.63, "along c": 3.51}, "birefringence_at_long_wavelengths": 0.069, "birefringence_at_589_nm": 0.119, "abbe_number": null, "onset_of_direct_absorption_at_1_per_μm_eV": 1.56, "onset_above_band_gap_eV": 0.07, "onset_of_direct_absorption_at_10_per_μm_eV": 2.44, "direct_absorption_at_589_nm_per_μm": 6.3, "efficiency_of_an_ideal_solar_cell_0.5_μm_thick_by_direct_absorption_percent": 29.5}, "ground_state": {"method": "r²SCAN", "program": "dft", "energy_above_hull_meV_per_atom": 0, "magnetic_order": "none"}, "notes_on_the_results": {"notes": ["Every transition is moved up by 0.26 eV, which makes the least direct gap 1.48 eV, as in HSE06. That is also its band gap.", "The transition across r²SCAN's least direct gap, at Γ, is allowed: its Kane energy 2|p|²/m is 6.52 eV, as a mean over polarisations (9.8 across c and 0.00 along c). That is summed over the 2 transitions within about 0.03 eV of the lowest. Another strong transition lies only 0.10 eV higher, and isn't counted.", "Some polarisation reaches 1 per μm at 1.52 eV, and at 1.61 eV all of them do, a spread of 0.09 eV. By axis, it is first reached at 1.52 eV across c and 1.61 eV along c.", "Up to 8 eV, the mean ε₂, smoothed, has a peak of 17 at 4.0 eV.", "Light of 589 nm lies above the direct gap, so the index there is the real part of a complex one, which we haven't tested and which can change fast with the wavelength. The mean index rises by 0.2842 from 656 to 486 nm, for an Abbe number of 9.1, which doesn't count, since the crystal absorbs at or near those wavelengths.", "Sunlight (AM1.5G) offers 29.5 mA/cm² above the band gap of 1.48 eV, of which a film 500 nm thick on a mirror, with no reflection at its front, absorbs 27.1. With only the radiative loss of a perfect absorber with that gap, a film's efficiency would be 29.5%."]}, "run_times": {"this_property": ["HSE06 single point with band energies (5 atoms, 144 k-points, bands at 1 k-point): 13 s on 16 vCPUs (AMD EPYC).", "r²SCAN single point with independent-particle optics, 2 runs (5 atoms, 196 k-points): 6 s (1 k-point for the optics, 14 empty bands) and 3.1 min (28 empty bands) on 4 vCPUs (AMD EPYC).", "Together these used 16 vCPU-minutes."]}}